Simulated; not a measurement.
{"formula": "Li4CrVO6", "space_group": "C2", "property": "effective masses", "method": {"name": "r²SCAN+U without spin–orbit coupling or phonons, as the bare bands' conductivity masses, averaged over each edge's carriers at 300 K", "program": "The DFT code and BoltzTraP2 26.3.1"}, "notes": ["A carrier's mass is the harmonic mean over directions.", "The distance to the next band is the least at one k-point, among the states within 0.1 eV of the edge.", "A density-of-states mass is that of one band with both spins which would hold as many carriers.", "The moments are held in their order, which a real crystal may have lost at 300 K. Another order, even of nearly the same energy, can halve or double a heavy mass.", "These masses can depend strongly on the U, and with the same U two codes differed by a quarter in one of our tests. Real carriers in such a crystal may hop as small polarons, which are left out.", "Coordinates of k are in the reciprocal axes of the conventional cell.", "The remaining notes are on the crystal's structure and ground state.", "In our tests on oxides, the gap in r²SCAN with a U missed measured ones by 0.5 eV on average, and was about as often too wide as too narrow.", "r²SCAN+U can choose the wrong magnetic order, or give one to a crystal that really has none."], "caution": "Some of these results are doubtful; see the notes after them.", "values": {"electron_mass_mₑ": 9.7, "electron_masses_by_direction_mₑ": {"at 6° from [101]": 6.7, "at 6° from [10−1]": 9.6, "along b": 19}, "electron_density_of_states_mass_mₑ": 9.3, "effective_density_of_conduction_states_at_300_K_per_cm3": 7.2e+20, "conduction_bottom_at": "near k = (0.38, 1, −0.38)", "distance_to_the_next_conduction_band_of_its_spin_eV": 0.03, "distance_to_the_conduction_bottom_of_the_other_spin_eV": 0.11, "hole_mass_mₑ": 7.6, "hole_masses_by_direction_mₑ": {"at 2° from the normal to the ab plane": 5.1, "along b": 7.2, "at 2° from a": 17}, "hole_density_of_states_mass_mₑ": 6.7, "effective_density_of_valence_states_at_300_K_per_cm3": 4.3e+20, "valence_top_at": "zone-boundary point k = (0, 1, 0)", "distance_to_the_next_valence_band_of_its_spin_eV": 0.08, "distance_to_the_valence_top_of_the_other_spin_eV": 1.28}, "structure": {"cell": {"a": 4.977, "b": 8.608, "c": 5.013, "beta": 109.6}, "sites": [["Li", "2a", 0, 0, 0], ["Li", "2a", 0, 0.3198, 0], ["Li", "2a", 0, 0.6551, 0], ["Li", "2b", 0, 0.1584, 0.5], ["Cr", "2b", 0, 0.8256, 0.5], ["V", "2b", 0, 0.4905, 0.5], ["O", "4c", 0.2209, 0.653, 0.7297], ["O", "4c", 0.2357, 0.4848, 0.2754], ["O", "4c", 0.244, 0.341, 0.7269]], "relaxed_in": "r²SCAN+U (U = 1 eV on Cr and 1 eV on V)", "starting_structure": "a calculated one from the Open Quantum Materials Database"}, "ground_state": {"method": "r²SCAN+U", "program": "dft", "energy_above_hull_meV_per_atom": 80, "magnetic_order": "ferromagnetic", "kind_of_order_is_decided_in_this_method": false}, "notes_on_the_results": {"notes": ["HSE06 puts the conduction bottom at zone-boundary point k = (0.5, 0.5, −0.5), so the electrons' masses may differ from these.", "HSE06 puts the valence top near k = (0.17, 1, −0.07), so the holes' masses may differ from these.", "The gap of these bands, 1.21 eV, is well under HSE06's, 2.44, but HSE06 can overstate the gaps of such compounds, so either may be the nearer.", "The remaining notes are on the crystal's structure and ground state.", "The magnetic order is undecided, since the lowest states are too close to rank with confidence.", "The gap depends on the order: in r²SCAN+U and on the same k-points, another state, with opposed spins and no net moment, has a gap that is 0.14 eV wider."], "on_the_method": {"known_error": "We have no test on magnets or on bands as narrow as its electrons' and holes', whose masses depend strongly on the functional and the U, and whose real carriers often hop as small polarons."}}, "run_times": {"this_property": ["r²SCAN+U single point with band energies, 6 runs (12 atoms, 8×8×8 k-mesh, spin-polarised): from 17 s (bands at 20 k-points) to 94 s (bands at 320 k-points) on 16 vCPUs (Intel Xeon), summing to 3.9 min.", "BoltzTraP2, band interpolation and Boltzmann transport (12 atoms, 9 bands, 436 irreducible k-points): 12 s on 4 vCPUs (Intel Xeon).", "Together these used 64 vCPU-minutes."]}}